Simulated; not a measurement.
{"series": "Core levels after a step on hydroxylated wurtzite ZnO(0001), with 5.6 bridging OH per nm²: first M(NMe₂)₃ binds at O–H and loses NMe₂ as HNMe₂; and in this step H₂O replaces the grafted group's NMe₂ with OH, releasing HNMe₂", "what_changes": "the central atom M", "about": "These values are gathered from the members' own records, and the series may have further members that aren't given here. A pair of members is compared in the methods that have both. The methods disagree on it if two put it in opposite orders, each by more than any stated margin, and it's otherwise too close to tell if one is within that margin. Signs are counted likewise. A percentage is null where the mean size is within the margin. Agreement between methods doesn't show that they're right.", "quantities": [{"quantity": "N 1s binding energy from the clean face's vacuum level, in eV", "methods_and_checks": ["Plane-wave PAW DFT in VASP 6.6.1, as the difference of total energies with and without a core hole, corrected on a surface for the hole's periodic images. Each functional takes the same structure, which r²SCAN+rVV10 in our DFT code relaxed, mostly from a learned potential's proposal. Each element's binding energies are tied to one measured line, so the functionals' agreement on their size shows little, and it's their changes between members that test them. The runs have a frozen core, and on our test molecules r²SCAN's 2p shifts of Al, Si, P and S were on average 6 to 7% larger than all-electron PySCF's, by up to 0.6 eV, and some metals' were off by as large a share or more. A small shift whose initial- and final-state parts nearly cancel can be off by a larger one. A member with unlike atoms of an element gives the sort that its note names. Unless the quantity names an element, that atom can be of another element from one member to the next, as the one that binds comes first. Outside metals each face has its own zero, its vacuum level, so a change of binding energy between faces includes that of their potentials, and spectra wouldn't show it as it stands. Members can differ in their site and coverage, and their own records have the known errors."], "members": [{"member": "Ga", "note": "1s of N in C2H7GaNO, bonded to 2 C and Ga, and to Zn of the surface; its own record has a doubt; its sort is unchecked against measurements", "r²SCAN": 401.74, "HSE06": 401.77, "PBEsol": 401.93}, {"member": "In", "note": "1s of N in C2H7InNO, bonded to 2 C and In, and to Zn of the surface; its own record has a doubt; its sort is unchecked against measurements", "r²SCAN": 401.6, "HSE06": 401.65, "PBEsol": 401.79}], "agreement": {"margin": 0.1, "all methods": {"on_each_member's_sign": {"agree": 2, "disagree": 0}, "on_each_pair's_order": {"agree": 1, "disagree": 0}}, "HSE06 against r²SCAN": {"on_each_member's_sign": {"agree": 2, "disagree": 0}, "on_each_pair's_order": {"agree": 1, "disagree": 0}, "mean_difference": 0.04, "mean_absolute_difference_as_percent_of_the_mean_size": 0.0, "mean_absolute_difference_in_changes_between_members_as_percent_of_their_mean_size": 14.3}, "PBEsol against r²SCAN": {"on_each_member's_sign": {"agree": 2, "disagree": 0}, "on_each_pair's_order": {"agree": 1, "disagree": 0}, "mean_difference": 0.19, "mean_absolute_difference_as_percent_of_the_mean_size": 0.0, "mean_absolute_difference_in_changes_between_members_as_percent_of_their_mean_size": 0.0}}}, {"quantity": "O 1s binding energy from the clean face's vacuum level, in eV", "methods_and_checks": ["Plane-wave PAW DFT in VASP 6.6.1, as the difference of total energies with and without a core hole, corrected on a surface for the hole's periodic images. Each functional takes the same structure, which r²SCAN+rVV10 in our DFT code relaxed, mostly from a learned potential's proposal. Each element's binding energies are tied to one measured line, so the functionals' agreement on their size shows little, and it's their changes between members that test them. The runs have a frozen core, and on our test molecules r²SCAN's 2p shifts of Al, Si, P and S were on average 6 to 7% larger than all-electron PySCF's, by up to 0.6 eV, and some metals' were off by as large a share or more. A small shift whose initial- and final-state parts nearly cancel can be off by a larger one. A member with unlike atoms of an element gives the sort that its note names. Unless the quantity names an element, that atom can be of another element from one member to the next, as the one that binds comes first. Outside metals each face has its own zero, its vacuum level, so a change of binding energy between faces includes that of their potentials, and spectra wouldn't show it as it stands. Members can differ in their site and coverage, and their own records have the known errors."], "members": [{"member": "Ga", "note": "1s of O in C2H7GaNO, bonded to H and Ga; its own record has a doubt; its sort is unchecked against measurements", "r²SCAN": 534.37, "HSE06": 534.32, "PBEsol": 534.45}, {"member": "In", "note": "1s of O in C2H7InNO, bonded to H and In; its own record has a doubt; its sort is unchecked against measurements", "r²SCAN": 534.1, "HSE06": 534.08, "PBEsol": 534.17}], "agreement": {"margin": 0.1, "all methods": {"on_each_member's_sign": {"agree": 2, "disagree": 0}, "on_each_pair's_order": {"agree": 1, "disagree": 0}}, "HSE06 against r²SCAN": {"on_each_member's_sign": {"agree": 2, "disagree": 0}, "on_each_pair's_order": {"agree": 1, "disagree": 0}, "mean_difference": -0.035, "mean_absolute_difference_as_percent_of_the_mean_size": 0.0, "mean_absolute_difference_in_changes_between_members_as_percent_of_their_mean_size": 11.1}, "PBEsol against r²SCAN": {"on_each_member's_sign": {"agree": 2, "disagree": 0}, "on_each_pair's_order": {"agree": 1, "disagree": 0}, "mean_difference": 0.075, "mean_absolute_difference_as_percent_of_the_mean_size": 0.0, "mean_absolute_difference_in_changes_between_members_as_percent_of_their_mean_size": 3.7}}}, {"quantity": "C 1s binding energy from the clean face's vacuum level, in eV", "methods_and_checks": ["Plane-wave PAW DFT in VASP 6.6.1, as the difference of total energies with and without a core hole, corrected on a surface for the hole's periodic images. Each functional takes the same structure, which r²SCAN+rVV10 in our DFT code relaxed, mostly from a learned potential's proposal. Each element's binding energies are tied to one measured line, so the functionals' agreement on their size shows little, and it's their changes between members that test them. The runs have a frozen core, and on our test molecules r²SCAN's 2p shifts of Al, Si, P and S were on average 6 to 7% larger than all-electron PySCF's, by up to 0.6 eV, and some metals' were off by as large a share or more. A small shift whose initial- and final-state parts nearly cancel can be off by a larger one. A member with unlike atoms of an element gives the sort that its note names. Unless the quantity names an element, that atom can be of another element from one member to the next, as the one that binds comes first. Outside metals each face has its own zero, its vacuum level, so a change of binding energy between faces includes that of their potentials, and spectra wouldn't show it as it stands. Members can differ in their site and coverage, and their own records have the known errors."], "members": [{"member": "Ga", "note": "1s of C in C2H7GaNO, bonded to 3 H and N; its own record has a doubt; its sort is unchecked against measurements", "r²SCAN": 288.83, "HSE06": 288.87, "PBEsol": 288.77}, {"member": "In", "note": "1s of C in C2H7InNO, bonded to 3 H and N; its own record has a doubt; its sort is unchecked against measurements", "r²SCAN": 288.83, "HSE06": 288.88, "PBEsol": 288.77}], "agreement": {"margin": 0.1, "all methods": {"on_each_member's_sign": {"agree": 2, "disagree": 0}, "on_each_pair's_order": {"agree": 0, "disagree": 0, "too_close_to_tell": 1}}, "HSE06 against r²SCAN": {"on_each_member's_sign": {"agree": 2, "disagree": 0}, "on_each_pair's_order": {"agree": 0, "disagree": 0, "too_close_to_tell": 1}, "mean_difference": 0.045, "mean_absolute_difference_as_percent_of_the_mean_size": 0.0, "mean_absolute_difference_in_changes_between_members_as_percent_of_their_mean_size": null}, "PBEsol against r²SCAN": {"on_each_member's_sign": {"agree": 2, "disagree": 0}, "on_each_pair's_order": {"agree": 0, "disagree": 0, "too_close_to_tell": 1}, "mean_difference": -0.06, "mean_absolute_difference_as_percent_of_the_mean_size": 0.0, "mean_absolute_difference_in_changes_between_members_as_percent_of_their_mean_size": null}}}, {"quantity": "shift from the substrate's own line, of a surface atom that the species has changed, in eV", "methods_and_checks": ["Plane-wave PAW DFT in VASP 6.6.1, as the difference of total energies with and without a core hole, corrected on a surface for the hole's periodic images. Each functional takes the same structure, which r²SCAN+rVV10 in our DFT code relaxed, mostly from a learned potential's proposal. Each element's binding energies are tied to one measured line, so the functionals' agreement on their size shows little, and it's their changes between members that test them. The runs have a frozen core, and on our test molecules r²SCAN's 2p shifts of Al, Si, P and S were on average 6 to 7% larger than all-electron PySCF's, by up to 0.6 eV, and some metals' were off by as large a share or more. A small shift whose initial- and final-state parts nearly cancel can be off by a larger one. A member with unlike atoms of an element gives the sort that its note names. Unless the quantity names an element, that atom can be of another element from one member to the next, as the one that binds comes first. Outside metals each face has its own zero, its vacuum level, so a change of binding energy between faces includes that of their potentials, and spectra wouldn't show it as it stands. Members can differ in their site and coverage, and their own records have the known errors."], "members": [{"member": "Ga", "note": "1s of surface O bonded to Zn, and to Ga of the species; its own record has a doubt; its sort is unchecked against measurements. Its polar slab has a field that, by a PBEsol test of one ending, lowers the top's lines against the substrate's own by roughly 0.2 eV, which can be most of a shift.", "r²SCAN": -1.14, "HSE06": -1.11, "PBEsol": -1.16}, {"member": "In", "note": "1s of surface O bonded to Zn, and to In of the species; its own record has a doubt; its sort is unchecked against measurements. Its polar slab has a field that, by a PBEsol test of one ending, lowers the top's lines against the substrate's own by roughly 0.2 eV, which can be most of a shift.", "r²SCAN": -1.3, "HSE06": -1.25, "PBEsol": -1.3}], "agreement": {"margin": 0.1, "all methods": {"on_each_member's_sign": {"agree": 2, "disagree": 0}, "on_each_pair's_order": {"agree": 1, "disagree": 0}}, "HSE06 against r²SCAN": {"on_each_member's_sign": {"agree": 2, "disagree": 0}, "on_each_pair's_order": {"agree": 1, "disagree": 0}, "mean_difference": 0.04, "mean_absolute_difference_as_percent_of_the_mean_size": 3.3, "mean_absolute_difference_in_changes_between_members_as_percent_of_their_mean_size": 12.5}, "PBEsol against r²SCAN": {"on_each_member's_sign": {"agree": 2, "disagree": 0}, "on_each_pair's_order": {"agree": 1, "disagree": 0}, "mean_difference": -0.01, "mean_absolute_difference_as_percent_of_the_mean_size": 0.8, "mean_absolute_difference_in_changes_between_members_as_percent_of_their_mean_size": 12.5}}}]}